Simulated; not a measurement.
{"formula": "HfTi3Sb2", "space_group": "Pmc2_1", "property": "orbital make-up of the electronic states", "method": {"name": "r²SCAN, with Löwdin's projections of the states", "program": "our DFT code", "known_error": "In our tests on 61 crystals, our DFT code and VASP agreed within 0.05 eV on a centre and 1 point on a share nine times in ten, but another choice of orbitals often changes a share by 10 to 60% of itself, and typically moves a centre by 0.1 eV, or by 0.3 for an early metal's d and 0.7 for a metal's p."}, "notes": ["Our DFT code projects the states on free atoms' orbitals, made orthogonal by Löwdin's method, and our own script averages over energy, so counts and shares are approximate.", "A shell's centre is the mean energy of the middle 80% of its filled states, over all its element's atoms, and its marks are the means around their 10% and 90% points. Its count includes its share of the bonds, so a formally empty shell has one too.", "Energies are from the Fermi level, and states are counted down to −17 eV. A shell may have gaps between its marks, so its centre is a mean and needn't be a level. Weight in a distant band can pull a mark far out, and the centre too.", "Densities of states are of both spins, and are converged to about 5%, except beside narrow peaks and in dips. Those at the Fermi level are averaged over about 0.1 eV, so beside a steep edge they take in its tail.", "The rest of the states lies in shells that aren't named, such as most elements' outer s, or in no orbital, as between the atoms. Most metals' empty p shells aren't projected on, so their neighbours' counts and shares take in part of that weight.", "These states are calculated without spin–orbit coupling, which would split Hf 5d and Sb 5p."], "caution": "The crystal's structure or ground state is in some doubt; see the notes after the results.", "values": {"filled_shells": {"Hf 5d": {"electrons_per_atom": 3.3, "centre_eV": -2.13, "lower_mark_eV": -6.5, "upper_mark_eV": -0.5}, "Ti 3d": {"electrons_per_atom": 3.1, "centre_eV": -1.32, "lower_mark_eV": -4.2, "upper_mark_eV": -0.2}, "Sb 5s": {"electrons_per_atom": 1.5, "centre_eV": -10.49, "lower_mark_eV": -11.3, "upper_mark_eV": -8.4}, "Sb 5p": {"electrons_per_atom": 3.7, "centre_eV": -3.87, "lower_mark_eV": -5.5, "upper_mark_eV": -2.3}}, "states_at_the_fermi_level_per_eV_per_atom": 0.68, "mean_states_per_eV_per_atom_in_ranges_from_the_fermi_level": {"−1.5 to 0 eV": 1.08, "−0.3 to 0 eV": 0.9, "0 to 0.3 eV": 0.56, "0 to 1.5 eV": 0.75}, "shares_at_the_fermi_level_percent": {"Ti 3d": 77, "Hf 5d": 14, "Sb 5p": 3, "the rest": 6}, "states_at_the_fermi_level_per_eV_per_atom_of_its_element": {"Hf 5d": 0.57, "Ti 3d": 1.04, "Sb 5s": 0.007, "Sb 5p": 0.06}}, "structure": {"cell": {"a": 3.756, "b": 8.75, "c": 7.12}, "sites": [["Hf", "2a", 0, 0.0783, 0], ["Ti", "2a", 0, 0.3151, 0.4378], ["Ti", "2b", 0.5, 0.1872, 0.6893], ["Ti", "2b", 0.5, 0.4244, 0.1242], ["Sb", "2a", 0, 0.3884, 0.8246], ["Sb", "2b", 0.5, 0.1212, 0.3017]], "relaxed_in": "r²SCAN", "starting_structure": "a calculated one from the Alexandria database"}, "ground_state": {"method": "r²SCAN", "program": "our DFT code", "energy_above_hull_meV_per_atom": 24, "magnetic_order": "antiferromagnetic"}, "notes_on_the_results": {"notes": ["Within 1.5 eV of the Fermi level the density of states, per eV and atom and averaged over about 0.1 eV, is highest (1.38) at +1.45 eV. Within 1.5 eV of the Fermi level it is lowest (0.48) at +0.60 eV.", "The remaining notes are on the crystal's structure and ground state.", "DFT often gives a metal weak moments that the real one lacks, so this one's may not be real."]}, "run_times": {"this_property": ["Our DFT code, r²SCAN single point with density of states (24 atoms, 100 k-points, 648-point k-mesh for the density of states, spin-polarised): 18 min on 16 vCPUs (Intel Xeon)."]}}